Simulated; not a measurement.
{"formula": "Yb(CH3ON)2(HCO2)3", "space_group": "C2", "property": "refractive index and optical absorption", "method": {"name": "r²SCAN by independent particles, moved to HSE06's gap, without excitons, local fields, phonons or spin–orbit coupling", "program": "dft", "known_error": "We have no test on compounds of ytterbium, and in our tests on 54 other crystals with direct gaps over 1.2 eV, it missed the refractive index measured below the gap by 3% on average."}, "notes": ["Spin–orbit coupling, which is left out, splits a partly filled f shell, and may change the gap and this spectrum markedly.", "The onsets share the error of HSE06's gap. We have no test on such magnets, and in our tests on 44 magnetic insulators of 3d metals HSE06 missed the measured gap by 0.7 eV on average.", "Coordinates of k are in the reciprocal axes of the conventional cell.", "The remaining notes are on the crystal's structure and ground state.", "Another structure of this formula may hold other molecules, as an isomer does, and then isn't a form of the same compound.", "r²SCAN binds trivalent Yb too weakly, by about 0.6 eV for each Yb atom beyond its usual error, and divalent YbCl₂ by 0.4, in our tests against measurement. It also puts Yb's filled 4f levels too high, which narrows the gap of a compound of divalent Yb or closes it.", "Beside the open 4f shell of trivalent Ce, Eu or Yb, the gap in r²SCAN usually opens at the 4f levels, and was 4 to 8 times too narrow in our tests on five oxides.", "With spin–orbit coupling a gap in r²SCAN is usually too narrow, so it needn't be nearer the real one than the gap without.", "r²SCAN can choose the wrong magnetic order, or give one to a crystal that really has none."], "caution": "Some of these results are doubtful; see the notes after them.", "values": {"refractive_index_at_long_wavelengths": 1.55, "electronic_permittivity": 2.41, "refractive_index_at_589_nm": 1.57, "refractive_index_at_589_nm_by_polarisation": {"at 33° from a": 1.55, "at 52° from c": 1.57, "along b": 1.58}, "birefringence_at_long_wavelengths": 0.031, "birefringence_at_589_nm": 0.03, "abbe_number": 63, "onset_of_direct_absorption_at_1_per_μm_eV": 4.48, "onset_above_band_gap_eV": 0.03, "onset_of_direct_absorption_at_10_per_μm_eV": 8.91, "direct_absorption_at_589_nm_per_μm": 0, "efficiency_of_an_ideal_solar_cell_0.5_μm_thick_by_direct_absorption_percent": 0.0}, "structure": {"cell": {"a": 11.187, "b": 7.054, "c": 6.477, "beta": 108.84}, "sites": [["N", "4c", 0.1513, 0, 0.9656], ["H", "2a", 0, 0.3983, 0], ["H", "4c", 0.0088, 0.0279, 0.6802], ["H", "4c", 0.1248, 0.8628, 0.9671], ["H", "4c", 0.1884, 0.8394, 0.3771], ["H", "4c", 0.2212, 0.0567, 0.0934], ["Yb", "2b", 0, 0.4819, 0.5], ["C", "2a", 0, 0.553, 0], ["C", "4c", 0.0874, 0.1032, 0.7976], ["C", "4c", 0.239, 0.7748, 0.5363], ["O", "4c", 0.0047, 0.6368, 0.8307], ["O", "4c", 0.111, 0.2718, 0.7687], ["O", "4c", 0.1473, 0.3133, 0.3742], ["O", "4c", 0.1758, 0.6655, 0.6162]], "relaxed_in": "r²SCAN", "starting_structure": "a measured one from the Crystallography Open Database"}, "ground_state": {"method": "r²SCAN", "program": "dft", "energy_above_hull_meV_per_atom": 120, "magnetic_order": "ferromagnetic", "kind_of_order_is_decided_in_this_method": false}, "notes_on_the_results": {"notes": ["The shift to HSE06's gap, of 3.56 eV, is probably set by d or f levels. It would then be false for the other transitions, and this spectrum far from the real one.", "Every transition is moved up by 3.56 eV, which makes the least direct gap 4.45 eV, as in HSE06. That is also its band gap.", "The transition across r²SCAN's least direct gap, at the zone-boundary point k = (1, 0, −0.5), is forbidden or nearly so: its Kane energy 2|p|²/m is under 0.01 eV. No transition at that point up to 3.0 eV higher has a mean Kane energy of 1 eV.", "Some polarisation reaches 1 per μm at 4.45 eV, and at 4.61 eV all of them do, a spread of 0.15 eV. The first polarisation lies at 27° from a and the last along b, 90° apart.", "Up to 11 eV, the mean ε₂, smoothed by 0.1 eV, has peaks of 0.37 at 5.0 eV and 2.8 at 10.3 eV.", "The shift exceeds the gap that it corrects, so the strength of the absorption near the edge is uncertain. Where that absorption is strong, the index is uncertain too, even at long wavelengths. In a magnet one shift for all transitions is crude, and those within an ion's own shell, which colour many such crystals, are missing. r²SCAN misplaces the f levels of Yb, so the transitions from or to them are unreliable.", "The remaining notes are on the crystal's structure and ground state.", "Another structure of this formula, a measured one (COD 1562665) in space group C222_1, lies 7 meV per atom below the crystal.", "The magnetic order is undecided, since the lowest states are too close to rank with confidence."]}, "run_times": {"this_property": ["HSE06 single point with band energies (25 atoms, 36 k-points, bands at 4 k-points, spin-polarised): 6.2 min on 16 vCPUs (AMD EPYC).", "r²SCAN single point with independent-particle optics, 2 runs (25 atoms, 6×6×6 k-mesh, spin-polarised): 93 s (1 k-point for the optics, 36 empty bands) and 6.0 min (65 empty bands, k·p interpolation between the k-points) on 16 vCPUs (AMD EPYC).", "Together these used 3.7 vCPU-hours."]}}